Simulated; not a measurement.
{"formula": "Ca2Mg15In2", "space_group": "R-3m", "property": "relaxed structure and formation energy", "method": {"name": "r²SCAN", "program": "dft", "known_error": "On alloys and other crystals with few anions or none in our tests, it missed measured formation enthalpies by 0.05 eV per atom and volumes by 1.5% on average. Its competing phases and elements may have used any of our builds. Put on one zero, their energies agreed within 0.13 meV per atom in nine of ten, but about one magnetic run in fifty ended in another state."}, "notes": ["A learned potential took the relaxation's first steps, and DFT finished it. No distortion of lower symmetry was looked for, except any that an order of spins or orbitals brings, so the crystal may be unstable against one.", "The hull is built from a list of measured and predicted phases of these elements, in the same method. Most of those were relaxed by a learned potential and then loosely by DFT, which in a few left the potential's cell as it was.", "The states at the Fermi level are averaged over about 0.1 eV.", "A label such as Mg1 counts that element's sites, in the structure's order.", "The formation energy is relative to fcc Ca, hcp Mg and tetragonal In.", "Our list of phases has no other structure of this formula, so none was compared."], "values": {"formation_energy_eV_per_atom": -0.076, "energy_above_hull_meV_per_atom": 57, "cohesive_energy_eV_per_atom": 1.9, "band_gap_eV": 0.0, "states_at_fermi_level_per_eV_per_atom": 0.34, "unenhanced_sommerfeld_coefficient_mJ_per_K2_per_mol_of_atoms": 0.8, "density_g_per_cm3": 2.39, "volume_Å3_per_atom": 24.7, "magnetic_order": "none", "dimensions_of_bonding": 3, "is_polar": false, "nearest_neighbours_Å": {"Mg–Mg": 2.97, "In–In": 3.05, "Ca–In": 3.49}, "neighbours": {"Ca": "1 In at 3.49 Å and 18 Mg at 3.60 to 4.06 Å", "Mg1": "8 Mg at 3.00 Å, 2 In at 3.15 Å and 2 Ca at 3.87 Å [icosahedron]", "Mg2": "8 Mg at 3.00 to 3.16 Å, 2 In at 3.48 Å and 2 Ca at 3.60 Å", "Mg3": "8 Mg at 2.97 to 3.16 Å, 1 In at 3.24 Å and 3 Ca (1 at 3.78, 1 at 3.83 and 1 at 4.06 Å) [distorted icosahedron]", "In": "1 In at 3.05 Å, 12 Mg (3 at 3.15, 3 at 3.24 and 6 at 3.48 Å) and 1 Ca at 3.49 Å"}, "lowest_mixture_of_other_formulas": [{"formula": "Mg", "share_of_atoms": 0.684}, {"formula": "CaMgIn", "space_group": "P-62m", "share_of_atoms": 0.316, "formation_energy_eV_per_atom": -0.419, "structure_is_from": "OQMD"}], "energy_above_that_mixture_meV_per_atom": 57}, "structure": {"cell": {"a": 10.313, "c": 15.286}, "sites": [["Ca", "6c", 0, 0, 0.3283], ["Mg", "9d", 0.5, 0, 0.5], ["Mg", "18f", 0.3036, 0, 0], ["Mg", "18h", 0.1649, 0.8351, 0.4885], ["In", "6c", 0, 0, 0.0998]], "relaxed_in": "r²SCAN", "before_relaxation": {"source": "a calculated one from the Alexandria database", "space_group": "R-3m", "cell": {"a": 10.342, "c": 15.357}, "sites": [["Ca", "6c", 0, 0, 0.3316], ["Mg", "9d", 0.5, 0, 0.5], ["Mg", "18f", 0.3073, 0, 0], ["Mg", "18h", 0.1628, 0.8372, 0.4887], ["In", "6c", 0, 0, 0.0999]]}}, "notes_on_the_results": {"notes": ["No moments survive from a start with parallel spins."]}, "run_times": {"relaxation_and_ground_state": ["The learned potential PET-MAD, first guess at the structure, which DFT may not use (19 atoms): 15 s on 4 vCPUs (AMD EPYC).", "r²SCAN single point, 2 runs (19 atoms): 23 s (80 k-points, light settings) and 36 s (3×3×3 k-mesh, spin-polarised) on 4 vCPUs (Intel Xeon).", "r²SCAN single point, 2 runs (19 atoms): 13 s (80 k-points, spin-polarised, light settings) and 16 s (200 k-points) on 16 vCPUs (Intel Xeon).", "r²SCAN relaxation (19 atoms, 108 k-points, 4 steps): 12 s on 16 vCPUs (AMD EPYC).", "r²SCAN single point with band energies (19 atoms, 108 k-points, bands at 69 k-points): 22 s on 16 vCPUs (Intel Xeon).", "Together these used 22 vCPU-minutes."]}}